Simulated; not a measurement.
{"formula": "YbAgGe", "space_group": "P-62m", "property": "the elastic constants, and the bulk, shear and Young's moduli", "method": {"name": "small strains, starting from the crystal as relaxed in PBE", "program": "our DFT code", "run_in": "PBE", "as_run": ["Our DFT code strained the relaxed crystal, in PBE."], "in_general": "The cell is strained slightly along each independent direction, its atoms are relaxed, and the elastic constants are read from the stresses, in the ground state's own method and magnetic order. The moduli are Hill's means for a dense polycrystal at 0 K. They say how a perfect crystal gives at first, and nothing of when it yields or breaks. Our DFT code, VASP or ABINIT gives the forces and stresses, and our own scripts fit the constants to them. Outside our DFT code they also relax the atoms, and they correct VASP's stress for its cutoff."}, "notes": ["Our DFT code strained the relaxed crystal, in PBE."], "values": {"bulk_modulus_in_GPa": 67, "shear_modulus_in_GPa": 32, "Young's_modulus_in_GPa": 82}, "structure": {"cell": {"a": 7.172, "c": 4.273}, "sites": [["Yb", "3f", 0.421, 0, 0], ["Ag", "3g", 0.7534, 0, 0.5], ["Ge", "1a", 0, 0, 0], ["Ge", "2d", "1/3", "2/3", 0.5]], "relaxed_in": "PBE", "starting_structure": "a measured one from the Crystallography Open Database"}, "notes_on_the_results": {"notes": ["Elastic constants in GPa (atoms relaxed under strains of about 2%, x along a and y in the plane of a and b): C₁₁ = 99.7, C₁₂ = 42.2, C₁₃ = 56.6, C₃₃ = 92.5, C₄₄ = 47.5.", "A polycrystal, by Hill's mean: bulk modulus 66.9 GPa, shear modulus 31.5 GPa, Young's modulus 81.7 GPa, Poisson's ratio 0.30."]}, "run_times": {"this_calculation": ["Our DFT code, PBE relaxation in a fixed cell for the elastic constants, 4 runs (9 atoms, 1,600 k-points): from 92 s (3 steps) to 9.5 min (4 steps) on 16 vCPUs (Intel Xeon), summing to 19 min."]}}